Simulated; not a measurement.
{"formula": "HgCdTeSe", "space_group": "R3m", "property": "point defect", "of": {"defect": "Te vacancy"}, "method": {"name": "HSE06 supercell at one k-point, with the atoms held where r²SCAN+rVV10 left them after a search in PBEsol, and corrected for its size", "program": "VASP 6.6.1, with our DFT code for the band gap and the permittivities, and pydefect 0.10.1 for the correction", "known_error": "Seven anion vacancies' levels were 0.5 eV from measured ones on average; those tests had no host whose gap r²SCAN closes."}, "notes": ["Only the nearest neighbours are listed, so longer bonds may be left out."], "caution": "Some of these results are doubtful; see the notes after them.", "values": {"host_band_gap_eV": 0.4, "stable_charges": [2, 0], "further_charges_may_be_stable": true, "transition_levels": [{"charges": "+2/0", "above_valence_band_eV": 0.38, "below_conduction_band_eV": 0.02}]}, "structure": {"cell": {"a": 4.474, "c": 21.856}, "sites": [["Hg", "3a", 0, 0, 0], ["Cd", "3a", 0, 0, 0.4892], ["Te", "3a", 0, 0, 0.6189], ["Se", "3a", 0, 0, 0.122]], "relaxed_in": "r²SCAN+rVV10", "starting_structure": "a calculated one from the Alexandria database"}, "ground_state": {"method": "r²SCAN+rVV10", "program": "our DFT code", "energy_above_hull_meV_per_atom": 41, "magnetic_order": "none"}, "notes_on_the_results": {"notes": ["Charges from +2 to 0 were calculated, in a supercell of 48 atoms whose images lie 11.8 Å apart. There, at one mean-value k-point, away from Γ, VASP relaxed seven defect structures with PBEsol, and then, with r²SCAN+rVV10, the best at each charge that the defect held. A relaxation stops, often at its first step in the second functional, once it is predicted to gain under 4 meV more in the first or 8 meV in the second, and that gain is counted. One that runs out of steps may have up to 50 meV left. The size correction (after Kumagai and Oba) uses a static permittivity of 13.4 to 15.1 by axis, from our DFT code's perturbation theory with r²SCAN. That functional gives this crystal next to no gap, so the permittivity is a rough one, from a coarse k-mesh that avoids the points of high symmetry.", "VASP then ran HSE06 on two of the defect's structures and on the perfect cell, with the atoms held. Those are the states that were stable in r²SCAN or might become so, and the hybrid hasn't tested any other charge. The valence-band top is the perfect cell's highest level, moved by r²SCAN's step from its k-point to the true top, and the gap of 0.4 eV is HSE06's by our DFT code. Spin–orbit coupling is left out, and may narrow that gap by up to a few tenths of an eV.", "As the Fermi level rises through the gap, the defect's charge goes from +2 to 0. (+2/0) lies 0.38 eV above the valence-band top and 0.02 eV below the conduction-band bottom. It takes more than one electron at once, but there the charge +1 lies 0.00 eV higher by a hydrogen-like estimate, so near that a negative U isn't shown. No negative state was found to be stable in the gap.", "Counting from the valence-band top, the study from r²SCAN+rVV10's energies, in the same gap, has (+2/0) at 0.08 eV.", "At a charge of +2, its 3 nearest Hg (at first 2.79 Å away) move about 0.55 Å outwards, and its nearest Cd (at first 2.83 Å away) moves about 0.65 Å outwards. At a charge of 0, one Hg atom nearby moves 1.1 Å towards the site, and then has 1 Hg at 2.70 Å, 1 Se at 2.89 Å and 2 Te at 2.97 to 3.07 Å, while one other Hg atom moves 0.9 Å towards the site.", "No run was made at a negative charge, since the search stops where PBEsol shows no level of the defect's own for more electrons, so such a state isn't ruled out.", "In r²SCAN+rVV10 the crystal's bands meet or nearly do, so its step to the valence-band top is rough.", "The remaining notes are on the crystal's structure and ground state.", "The ground state's bands, in r²SCAN+rVV10, touch or overlap only slightly, and that functional can close a real gap."]}, "run_times": {"this_property": ["Our DFT code, r²SCAN single point, 2 runs (4 atoms): 7 s (108 k-points) and 29 s (1,728 k-points) on 4 vCPUs (AMD EPYC).", "Our DFT code, r²SCAN single point with band energies, 2 runs (4 atoms, 392 k-points): 11 s (bands at 3 k-points) and 26 s (bands at 180 k-points) on 4 vCPUs (AMD EPYC).", "Our DFT code, r²SCAN single point with band energies (4 atoms, 392 k-points, bands at 663 k-points): 16 s on 16 vCPUs (AMD EPYC).", "Our DFT code, HSE06 single point (4 atoms, 108 k-points): 21 s on 16 vCPUs (AMD EPYC).", "Our DFT code, HSE06 single point with band energies (4 atoms, 108 k-points, bands at 3 k-points): 17 s on 16 vCPUs (Intel Xeon 6975P-C).", "Our DFT code, r²SCAN single point with band energies (4 atoms, 196 k-points, bands at 4 k-points): 5 s on 4 vCPUs (Intel Xeon 6975P-C).", "Our DFT code, r²SCAN DFPT permittivity and Born charges with their ground state (4 atoms, 64 k-points): 6.3 min on 4 vCPUs (Intel Xeon Platinum 8124M).", "Our DFT code, r²SCAN DFPT Γ-point phonons with their ground state (4 atoms, 64 k-points): 31 s on one H100 GPU.", "pydefect, finite-size charge corrections, 6 runs: 2 to 4 s each on 4 vCPUs, summing to 14 s.", "Its runs, timed or not, include those on the perfect crystal, and the semilocal search for the defect's structures."]}}